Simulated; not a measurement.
{"formula": "Bi4V2O11", "space_group": "Cm", "property": "second-order optical susceptibility", "method": {"name": "r²SCAN perturbation theory to third order, for the electrons at low frequency with the ions held", "program": "The DFT code, with our own scripts for the figures over directions", "known_error": "In our tests on 17 crystals with gaps over 1.5 eV in r²SCAN, a main entry was typically 15% from the one measured with infrared light and at worst 3 times it, in NaNO₂, and small entries were far rougher."}, "notes": ["The response has local fields but no excitons, and keeps r²SCAN's own gap, which is about 2.8 eV on its k-mesh, though a mesh can miss the band edges.", "d is half of χ⁽²⁾, in Voigt's notation with x along a, y along b and z normal to both. Symmetry, and Kleinman's at low frequency, gives the entries that aren't listed, and all change sign in the inverted crystal.", "A powder's d is Kurtz and Perry's root mean square over orientations, which ignores phase matching. The largest d is a size, without its sign.", "Miller's ratio is the powder's d over the cube of the mean linear susceptibility.", "Where a cation has a lone pair, as Pb, Bi and Sn can, r²SCAN can greatly overstate the polar distortion, as it did in PbTiO₃ and Sn₂P₂S₆.", "The tests that give the known error had no compound of Bi.", "The values leave out spin–orbit coupling.", "The remaining notes are on the crystal's structure and ground state.", "With spin–orbit coupling a gap in r²SCAN is usually too narrow, so it needn't be nearer the real one than the gap without."], "caution": "The crystal's structure or ground state is in some doubt; see the notes after the results.", "structure": {"cell": {"a": 6.054, "b": 14.491, "c": 5.967, "beta": 101.22}, "sites": [["Bi", "4b", 0, 0.1653, 0], ["Bi", "4b", -0.0071, 0.3308, 0.5028], ["V", "2a", 0.4486, 0, 1.0067], ["V", "2a", 0.9811, 0, 0.5337], ["O", "2a", 0.0846, 0, 0.2999], ["O", "2a", 0.2053, 0, 0.7801], ["O", "2a", 0.6775, 0, 0.899], ["O", "4b", 0.2113, 0.2482, 0.8309], ["O", "4b", 0.1438, 0.234, 0.3171], ["O", "4b", 0.3372, 0.3993, 0.5449], ["O", "4b", 0.4376, 0.0995, 0.1566]], "relaxed_in": "r²SCAN", "starting_structure": "a calculated one from the Materials Project"}, "values": {"powder_d_pm_per_V": 6.28, "largest_d_with_pump_and_harmonic_polarised_alike_pm_per_V": 8.42, "light_polarised_for_that_d": "at θ = 38° from z and φ = 97° from x", "d_pm_per_V": {"d33": 8.0, "d32": 4.92, "d12": -4.88, "d11": -3.57, "d31": -3.01, "d13": 1.5}, "refractive_indices_for_light_polarised": {"at θ = 50° from z and φ = 180° from x": 2.219, "along b": 2.261, "at θ = 40° from z and φ = 0° from x": 2.32}, "miller_ratio_pm_per_V": 0.088}, "measured": ["Measured on Bi2VO5.5 (alloy): refractive index 2.42 (visible range, exact wavelength not stated; sol-gel film annealed at 650 C, spectroscopic ellipsometry).", "Measured on Bi2VO5.5 (alloy): refractive index 2.4 (film, at 532 nm)."], "ground_state": {"method": "r²SCAN", "program": "dft", "energy_above_hull_meV_per_atom": 39, "magnetic_order": "none"}, "notes_on_the_results": {"notes": ["The remaining notes are on the crystal's structure and ground state.", "The crystal's relaxation moved far from the starting structure.", "Such an estimate is often off by about 10 meV per atom. The estimate rests on a structure that a learned potential relaxed, and DFT didn't.", "Another structure of this formula, one from the Materials Project in space group P2_1/c, lies 34 meV per atom below the crystal.", "Without spin–orbit coupling, a wide gap in r²SCAN of an oxide of Bi is typically within about 10% of the measured edge of absorption."]}, "run_times": {"this_property": ["r²SCAN DFPT Raman tensors and χ⁽²⁾ with their ground state (17 atoms, 4×4×4 k-mesh, further k-points of its own for the field's response): 2.0 min on 16 vCPUs (Intel Xeon)."]}}